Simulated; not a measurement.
{"formula": "V2RhIr5", "space_group": "Amm2", "property": "orbital make-up of the electronic states", "method": {"name": "r²SCAN, with Löwdin's projections of the states", "program": "our DFT code", "known_error": "In our tests on 61 crystals, our DFT code and VASP agreed within 0.05 eV on a centre and 1 point on a share nine times in ten, but another choice of orbitals often changes a share by 10 to 60% of itself, and typically moves a centre by 0.1 eV, or by 0.3 for an early metal's d and 0.7 for a metal's p."}, "notes": ["Our DFT code projects the states on free atoms' orbitals, made orthogonal by Löwdin's method, and our own script averages over energy, so counts and shares are approximate.", "A shell's centre is the mean energy of the middle 80% of its filled states, over all its element's atoms, and its marks are the means around their 10% and 90% points. Its count includes its share of the bonds, so a formally empty shell has one too.", "Energies are from the Fermi level, and states are counted down to −12 eV, or −17 for V 3d. A shell may have gaps between its marks, so its centre is a mean and needn't be a level. Weight in a distant band can pull a mark far out, and the centre too.", "Densities of states are of both spins, and are converged to about 5%, except beside narrow peaks and in dips. Those at the Fermi level are averaged over about 0.1 eV, so beside a steep edge they take in its tail.", "The rest of the states lies in shells that aren't named, such as most elements' outer s, or in no orbital, as between the atoms. Most metals' empty p shells aren't projected on, so their neighbours' counts and shares take in part of that weight.", "These states are calculated without spin–orbit coupling, which would split Ir 5d."], "structure": {"cell": {"a": 4.319, "b": 5.426, "c": 9.364}, "sites": [["V", "2a", 0, 0, 0], ["V", "2b", 0.5, 0, 0.3319], ["Rh", "2a", 0, 0, 0.4984], ["Ir", "2b", 0.5, 0, 0.833], ["Ir", "4d", 0, 0.2482, 0.2493], ["Ir", "4e", 0.5, 0.2499, 0.0817]], "relaxed_in": "r²SCAN", "starting_structure": "a calculated one from the Open Quantum Materials Database"}, "values": {"filled_shells": {"V 3d": {"electrons_per_atom": 3.8, "centre_eV": -2.47, "lower_mark_eV": -5.8, "upper_mark_eV": -0.6}, "Rh 4d": {"electrons_per_atom": 8.2, "centre_eV": -3.45, "lower_mark_eV": -6.1, "upper_mark_eV": -1.1}, "Ir 5d": {"electrons_per_atom": 7.8, "centre_eV": -3.82, "lower_mark_eV": -6.4, "upper_mark_eV": -1.1}}, "states_at_the_fermi_level_per_eV_per_atom": 0.38, "mean_states_per_eV_per_atom_in_ranges_from_the_fermi_level": {"−1.5 to 0 eV": 0.91, "−0.3 to 0 eV": 0.41, "0 to 0.3 eV": 0.44, "0 to 1.5 eV": 1.03}, "shares_at_the_fermi_level_percent": {"Ir 5d": 58, "V 3d": 19, "Rh 4d": 12, "the rest": 11}, "states_at_the_fermi_level_per_eV_per_atom_of_its_element": {"V 3d": 0.29, "Rh 4d": 0.37, "Ir 5d": 0.35}}, "ground_state": {"method": "r²SCAN", "program": "our DFT code", "energy_above_hull_meV_per_atom": 0, "magnetic_order": "none"}, "notes_on_the_results": {"notes": ["Within 1.5 eV of the Fermi level the density of states, per eV and atom and averaged over about 0.1 eV, is highest (1.74) at +1.15 eV. Within 1.5 eV of the Fermi level it is lowest (0.38) at the Fermi level."]}, "run_times": {"this_property": ["Our DFT code, r²SCAN single point with density of states (8 atoms, 8×8×8 k-mesh, 2,940-point k-mesh for the density of states): 43 s on 16 vCPUs (AMD EPYC)."]}}